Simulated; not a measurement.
{"formula": "BaPb5S6", "space_group": "C2/m", "property": "lattice thermal conductivity", "of": {"temperature_K": 300}, "method": {"name": "the phonons' Boltzmann equation with three-phonon, four-phonon and isotope scattering, and wave-like tunnelling between branches, on forces from r²SCAN+rVV10", "program": "The DFT code, phono3py 4.13 and FourPhonon 1.3, with our own scripts for the force constants", "known_error": "In our tests near 300 K, some in PBEsol, crystals that were too anharmonic for this method or had imaginary modes came out at 0.3 to 4 times the measured value."}, "notes": ["The crystal is taken as perfectly ordered, and any mixing of its elements on one kind of site, as in a solid solution, would usually lower the conductivity, and greatly if their masses differ widely.", "An element's sites are numbered in the order in which the structure lists them.", "Wavevectors q are in the reciprocal axes of the conventional cell. After ≡ comes the shortest equivalent one.", "The vibrations are calculated without spin–orbit coupling, which can shift them with such heavy atoms.", "The remaining notes are on the crystal's structure and ground state.", "Without spin–orbit coupling, the gap in r²SCAN+rVV10 of a compound of Pb, Bi or Po can be far wider than the real one, as it is in PbTe and Bi₂Te₃.", "With spin–orbit coupling a gap in r²SCAN+rVV10 is usually too narrow, so it needn't be nearer the real one than the gap without."], "caution": "Some of these results are doubtful; see the notes after them.", "values": {"conductivity_W_per_m_K": null}, "structure": {"cell": {"a": 7.395, "b": 12.752, "c": 7.359, "beta": 109.4}, "sites": [["Ba", "2a", 0, 0, 0], ["Pb", "2d", 0, 0.5, 0.5], ["Pb", "4g", 0, 0.3356, 0], ["Pb", "4h", 0, 0.1687, 0.5], ["S", "4i", 0.2624, 0, 0.7511], ["S", "8j", 0.242, 0.3285, 0.7433]], "relaxed_in": "r²SCAN+rVV10", "starting_structure": "a calculated one from the Alexandria database"}, "ground_state": {"method": "r²SCAN+rVV10", "program": "dft", "energy_above_hull_meV_per_atom": 6, "magnetic_order": "none"}, "notes_on_the_results": {"notes": ["The conductivity isn't settled, since at 300 K the calculated widths of its phonons are on average 12.0% of their frequencies, and we trust this perturbation theory only up to 8%. The fitted force constants give no imaginary phonon.", "The solution itself came to 0.88 W/(m K), as a mean over directions. That and the figures below may be far off, and count as no values. In our tests, crystals that were too anharmonic mostly came out at 0.4 to 0.9 times their measured conductivities, but CuI at 4 times. The force constants were fitted to the forces in 118 randomly displaced supercells, with Born charges found by perturbation theory with r²SCAN.", "By direction, the solution came to 0.97 W/(m K) along a, 0.79 along b and 0.97 along c, and its principal values are 0.79, 0.80 and 1.06. The lowest lies along b.", "The heat capacity is 1.47 MJ/(m³ K). In displacements as large as classical thermal motion's, the cubic forces are 24% of the harmonic ones. The strongest bonds set that figure, which says little of a loosely held atom. Over all the modes, most of which carry little heat, the phonons' widths are on average 12.0% of their frequencies. Four-phonon collisions make 26% of the scattering of those that carry the heat.", "Half of the heat is carried by phonons below 32 cm⁻¹, and nine tenths below 133, in a spectrum that reaches 255. Half is carried by free paths of over 3.6 nm, in modes that hold 1.9% of the heat capacity. Half is carried by phonons that are faster than 1.6 km/s, and half by those that live longer than 2.7 ps. These medians follow whichever modes still carry the heat, so more scattering can raise them.", "By frequency, in steps of 20 cm⁻¹ from zero, the shares of the heat are 29, 28, 7, 9, 6, 7, 4, 4 and 3%, with 3% above 180. By branch, counted from the lowest at each wavevector, the first 6 carry 28, 17, 12, 1, 1 and 1%, and the other 30 together 41%.", "These are the 8 modes with the largest shares of the heat on this mesh of 810 wavevectors, each with its number of equivalent wavevectors, its frequency, speed and lifetime, and their joint share: branch 1 at q = (0, 1/5, 1/9), ×4, 11 cm⁻¹, 1.6 km/s, 40 ps, 2.2%; branch 2 at q = (1/9, 0, −1/9), ×2, 10 cm⁻¹, 1.5 km/s, 68 ps, 1.9%; branch 3 at q = (0, 1/5, 0), ×2, 19 cm⁻¹, 3.5 km/s, 12 ps, 1.9%; branch 1 at q = (1/9, 1/5, 0), ×4, 11 cm⁻¹, 1.6 km/s, 32 ps, 1.7%; branch 3 at q = (1/9, 0, 0), ×2, 17 cm⁻¹, 3.2 km/s, 13 ps, 1.7%; branch 3 at q = (0, 0, 1/9), ×2, 18 cm⁻¹, 3.3 km/s, 11 ps, 1.6%; branch 1 at q = (1/9, 0, −1/9), ×2, 8 cm⁻¹, 1.4 km/s, 48 ps, 1.3%; branch 2 at q = (1/9, 1/5, 0), ×4, 14 cm⁻¹, 2.7 km/s, 7.5 ps, 1.2%. The modes nearest Γ also stand for the longer waves that the mesh misses, so their shares, and those of the lowest frequencies, depend on the mesh. The four-phonon rates are sampled at random, so the lifetime and share of a mode that is scattered mostly that way can be far off.", "It would be 20% higher without four-phonon scattering, the same with one isotope of each element, and 1% lower by relaxation times, which treat every collision as resisting the flow. Tunnelling between modes gives 50% of it, or 0.44 W/(m K), which is left out of the shares of the heat above. Our own correction for the longest sound waves, which phono3py's mesh samples poorly, gives 5% of the conductivity. In grains of 100 nm, whose walls scatter every phonon, it is 0.83 W/(m K), or 94% as much. That includes 0.44 W/(m K) of tunnelling, which was calculated again with the walls' scattering added to the modes' widths. Of the heat in those grains, tunnelling aside, half is carried below 38 cm⁻¹ and nine tenths below 142, and the lowest three branches carry 52%. With tunnelling, the conductivity within such a grain is 0.92 W/(m K) along a, 0.74 along b and 0.92 along c. Tunnelling isn't calculated again for the mean values without four-phonon scattering and with one isotope of each element, but is held at 0.44 W/(m K).", "By the fitted force constants, the lowest optical mode at Γ is 45 cm⁻¹, with 100% of its kinetic energy on Pb (94% on Pb2); and the lowest mode of the waves that double the cell, at the zone-boundary point q = (1, 0, 0) ≡ (0, 1, 0), is 30 cm⁻¹, with 77% of its kinetic energy on Pb (37% on Pb3 and 31% on Pb2) and 15% on Ba. Under 40 cm⁻¹ the fit can be off by tens of cm⁻¹, and can hide a weak instability. A mode can be low because its atoms are heavy, so these shares needn't show which atom is held most loosely.", "At 300 K its phonons are strongly damped. Heat then also shifts their frequencies, which is left out, and can change the value by a third or more. This cell is nearly made up of copies of a smaller one, whose branches it folds together, so tunnelling's share isn't settled. In our test, on structures that a learned potential relaxed and with its forces, practically pure MgO, Si and AlN in cells of 16 to 64 atoms got 11 to 25% less conductivity than in their own cells, and up to 22% of it counted as tunnelling, against under 1%.", "A separate calculation of its harmonic spectrum, by frozen waves, found no imaginary mode at its own wavevectors."]}, "run_times": {"this_property": ["Drawing of randomly displaced supercells: 2 s on 4 vCPUs (Intel Xeon).", "r²SCAN+rVV10 single point, 122 runs: from 7 s (36 atoms, 2×2×2 k-mesh) to 48 s (60 atoms, 16 k-points) on 16 vCPUs, summing to 34 min.", "r²SCAN DFPT permittivity and Born charges with their ground state (12 atoms, 80 k-points, 7×7×7 k-mesh for the density and further k-points of its own for the field's response): 3.5 min on 16 vCPUs (Intel Xeon).", "phono3py and FourPhonon, phonon Boltzmann transport with three-phonon scattering and randomly sampled four-phonon processes, after a fit of force constants to given forces (12 atoms, 810 three-phonon q-points): 6.6 min on 16 vCPUs (AMD EPYC).", "Together these used 12 vCPU-hours."]}}